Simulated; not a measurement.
{"formula": "MgSi2B12", "space_group": "Pnma", "property": "point defect", "of": {"defect": "As on Si's site", "site": ["Si", "4c", 0.4155, 0.25, 0.1012]}, "method": {"name": "DD-RSH-CAM supercell at one k-point, with the atoms held where r²SCAN left them after a search in PBEsol, and corrected for its size", "program": "VASP 6.6.1, with our DFT code for the band gap and the permittivities, and pydefect 0.10.1 for the correction", "known_error": "Seventeen donors' levels were 0.19 eV from measured ones on average, but the six deeper than 0.1 eV were 0.4 off and the worst 1.7."}, "notes": ["Charges from +1 to −1 were calculated, in a supercell of 120 atoms whose images lie 10.4 Å apart. There, at one mean-value k-point, away from Γ, VASP relaxed twelve defect structures with PBEsol, and then, with r²SCAN, the best at each charge that the defect held. A relaxation stops, often at its first step in the second functional, once it is predicted to gain under 4 meV more in the first or 8 meV in the second, and that gain is counted. One that runs out of steps may have up to 50 meV left. The size correction (after Kumagai and Oba) uses a static permittivity of 9.2 to 11.9 by axis. Of two sites it is on the one that is lowest at a charge of +1, by 0.15 eV in PBEsol. Its other charges were started only there, and on another site its levels may differ.", "Only the nearest neighbours are listed, so longer bonds may be left out.", "A shallow level's depth isn't the hybrid's own, since the model takes its mass and permittivity from the study in r²SCAN.", "The remaining notes are on the crystal's structure and ground state.", "The gap in r²SCAN is typically 20 to 30% too narrow, by our tests."], "caution": "Some of these results are doubtful; see the notes after them.", "structure": {"cell": {"a": 11.003, "b": 6.113, "c": 8.377}, "sites": [["Mg", "4c", 0.0709, 0.25, 0.1589], ["Si", "4c", 0.0817, 0.25, 0.8679], ["Si", "4c", 0.4155, 0.25, 0.1012], ["B", "4c", 0.1007, 0.25, 0.4454], ["B", "4c", 0.1534, 0.25, 0.6487], ["B", "4c", 0.3526, 0.25, 0.3454], ["B", "4c", 0.403, 0.25, 0.5569], ["B", "8d", 0.1693, 0.5148, 0.9668], ["B", "8d", 0.1728, 0.017, 0.5301], ["B", "8d", 0.2082, 0.5919, 0.1662], ["B", "8d", 0.213, 0.091, 0.3335]], "relaxed_in": "r²SCAN", "starting_structure": "a measured one from the Crystallography Open Database"}, "values": {"host_band_gap_eV": 2.74, "stable_charges": [1, 0], "transition_levels": [{"charges": "+1/0", "above_valence_band_eV": 2.65, "below_conduction_band_eV": 0.09, "kind": "shallow donor"}]}, "ground_state": {"method": "r²SCAN", "program": "our DFT code", "energy_above_hull_meV_per_atom": 0, "magnetic_order": "none"}, "notes_on_the_results": {"notes": ["VASP then ran DD-RSH-CAM on two of the defect's structures and on the perfect cell, with the atoms held. Those are the states that were stable in r²SCAN or might become so, and the hybrid hasn't tested any other charge. The valence-band top is the perfect cell's highest level, moved by r²SCAN's step from its k-point to the true top, and the gap of 2.7 eV is DD-RSH-CAM's by our DFT code. DD-RSH-CAM's share of exact exchange falls from 100% at short range to 13% at long range, which is the inverse of the crystal's electronic permittivity, and is half way between at 0.3 Å.", "As the Fermi level rises through the gap, the defect's charge goes from +1 to 0. (+1/0) is shallow: no deeper state of its electron was found, and a hydrogen-like model with a calculated band mass of 0.69 free-electron masses binds it by roughly 0.093 eV. No negative state was found to be stable in the gap.", "Counting from the valence-band top, the study from r²SCAN's energies, in HSE06's gap of 2.6 eV, has (+1/0) shallow, about 0.093 eV from the conduction-band bottom by a hydrogen-like model.", "At a charge of +1, it has 4 B at 2.03 to 2.17 Å, where Si had 4 B at 1.99 to 2.16 Å.", "In DD-RSH-CAM some of the charge is in a band at a charge of 0, so that state is left out.", "At a charge of −1 the extra electrons spread widely from each of the search's usual starting structures that settled in PBEsol, whose conduction band lies too low. So four distorted starting structures were relaxed again at a k-point where that band lies 0.43 eV higher. The lowest structure that kept those electrons localised was relaxed in r²SCAN at the usual k-point, and kept them there too.", "These further numbers aren't settled. A state at a charge of 0 isn't counted, since some of the charge is in a band. If it is counted, then by DD-RSH-CAM's own states, at +1 and 0, (+1/0) lies 0.01 eV inside the conduction band. The energy of so spread an electron depends on the cell. At its one k-point, the perfect crystal's lowest empty level lies 0.45 eV above the conduction-band bottom, and the electron gains up to 0.22 eV by exchange with itself."]}, "run_times": {"this_property": ["Our DFT code, r²SCAN DFPT permittivity and Born charges with their ground state (60 atoms, 36 k-points, further k-points of its own for the field's response): 50 s on 16 vCPUs (AMD EPYC).", "Our DFT code, RPA@r²SCAN dielectric matrix at one q-point with its ground state (60 atoms, 2 k-points, 2,350 empty bands, 100 eV screening cutoff): 4.0 min on 16 vCPUs (Intel Xeon).", "Our DFT code, DD-RSH-CAM single point (60 atoms, 16 k-points): 2.4 min on 32 vCPUs (Intel Xeon).", "Our DFT code, DD-RSH-CAM's screened stand-in single point with band energies (60 atoms, 16 k-points, bands at 4 k-points): 3.3 min on 32 vCPUs (Intel Xeon).", "Our DFT code, r²SCAN single point (60 atoms, 16 k-points): 11 s on 4 vCPUs (AMD EPYC).", "Our DFT code, HSE06 single point with band energies (60 atoms, 16 k-points, bands at 4 k-points): 3.1 min on 32 vCPUs (AMD EPYC).", "Our DFT code, r²SCAN single point with band energies (60 atoms, 54 k-points, bands at 4 k-points): 25 s on 16 vCPUs (Intel Xeon).", "Our DFT code, r²SCAN DFPT Γ-point phonons, permittivity and Born charges with their ground state (60 atoms, 36 k-points, further k-points of its own for the field's response): 2.7 min on 16 vCPUs (Intel Xeon).", "pydefect, finite-size charge corrections, 13 runs: 2 to 4 s each on 4 vCPUs, summing to 34 s.", "Its runs, timed or not, include those on the perfect crystal, and the semilocal search for the defect's structures."]}}